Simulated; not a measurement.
{"formula": "AuRhS2", "space_group": "R-3m", "property": "Seebeck coefficient against doping and temperature", "of": {"carriers": "electrons"}, "method": {"name": "Boltzmann equation at a constant relaxation time, on HSE06's bands with spin–orbit coupling, as our own script fitted them to its levels and r²SCAN's", "program": "The DFT code and BoltzTraP2 26.3.1", "known_error": "In our tests on 16 doped crystals with gaps under 1 eV in r²SCAN, it missed 66 measured coefficients by 20 μV/K in the median, and nine in ten by under 70."}, "notes": ["BoltzTraP2 interpolated the bands from 473 k-points that symmetry leaves distinct, and misses further points near the edges by about 1 meV.", "Each mass is that of one parabolic band with as many electrons and the same conductivity or Seebeck coefficient.", "The values without an axis are for grains of all orientations side by side.", "While one sign of carrier conducts, the coefficient depends on how the relaxation time changes with energy, and not on its length. The second set of values has scattering in proportion to the density of states, which in doped crystals missed measurements by more, nearly always falling short, and sometimes had the wrong sign.", "Doping only moves the Fermi level in the static crystal's bands, which is crude at 10²¹ per cm³. Phonon drag and polarons are left out, and whether the crystal can be so doped or so heated isn't calculated."], "caution": "Some of these results are doubtful; see the notes after them.", "structure": {"cell": {"a": 3.548, "c": 20.897}, "sites": [["Au", "3a", 0, 0, 0], ["Rh", "3b", 0, 0, 0.5], ["S", "6c", 0, 0, 0.1099]], "relaxed_in": "r²SCAN", "starting_structure": "a calculated one from the Open Quantum Materials Database"}, "values": {"net_doping_per_cm3": [1e+18, 1e+19, 1e+20, 1e+21], "seebeck_coefficient_microvolt_per_K": {"300 K": [-529, -333, -152, -43], "600 K": [-623, -426, -234, -87], "900 K": [-682, -485, -290, -127]}, "seebeck_coefficient_with_scattering_by_density_of_states_microvolt_per_K": {"300 K": [-476, -282, -112, -19], "600 K": [-568, -371, -182, -38], "900 K": [-620, -422, -228, -63]}, "seebeck_coefficient_by_axis_microvolt_per_K": {"a": {"300 K": [-529, -333, -152, -44], "600 K": [-624, -426, -235, -89], "900 K": [-684, -486, -292, -131]}, "c": {"300 K": [-530, -333, -152, -43], "600 K": [-623, -425, -234, -84], "900 K": [-680, -482, -288, -122]}}, "conductivity_over_relaxation_time_1e18_per_ohm_m_s": {"300 K": [0.073, 0.73, 7.2, 65], "600 K": [0.07, 0.7, 6.9, 63], "900 K": [0.067, 0.67, 6.6, 60]}, "conductivity_over_relaxation_time_by_axis_1e18_per_ohm_m_s": {"a": {"300 K": [0.062, 0.62, 6.1, 55], "600 K": [0.06, 0.6, 5.9, 54], "900 K": [0.057, 0.57, 5.6, 52]}, "c": {"300 K": [0.096, 0.96, 9.4, 84], "600 K": [0.092, 0.91, 9.0, 81], "900 K": [0.086, 0.86, 8.5, 76]}}, "undoped_seebeck_coefficient_microvolt_per_K": {"900 K": -459}, "undoped_seebeck_coefficient_with_scattering_by_density_of_states_microvolt_per_K": {"900 K": -644}, "undoped_seebeck_coefficient_by_axis_microvolt_per_K": {"a": {"900 K": -599}, "c": {"900 K": -308}}, "undoped_conductivity_over_relaxation_time_1e18_per_ohm_m_s": {"900 K": 0.0015}, "undoped_conductivity_over_relaxation_time_by_axis_1e18_per_ohm_m_s": {"a": {"900 K": 0.0012}, "c": {"900 K": 0.0021}}, "undoped_carriers_of_each_sign_per_cm3": {"900 K": 1.6e+16}, "fermi_level_above_the_conduction_band_bottom_eV": {"300 K": [-0.09, -0.03, 0.05, 0.25], "600 K": [-0.25, -0.12, 0.01, 0.24], "900 K": [-0.42, -0.24, -0.05, 0.21]}, "conductivity_mass_in_electron_masses": {"300 K": [0.38, 0.38, 0.39, 0.44], "600 K": [0.4, 0.4, 0.41, 0.45], "900 K": [0.42, 0.42, 0.43, 0.47]}, "seebeck_mass_in_electron_masses": {"300 K": [1.3, 1.3, 1.3, 1.5], "600 K": [1.4, 1.4, 1.4, 1.5], "900 K": [1.4, 1.4, 1.5, 1.6]}, "highest_power_factor_over_relaxation_time_1e10_W_per_m_K2_s": {"300 K": 17, "600 K": 49, "900 K": 96}, "doping_at_that_power_factor_per_cm3": {"300 K": 1e+20, "600 K": 5e+20, "900 K": 1e+21}, "seebeck_coefficient_at_that_power_factor_microvolt_per_K": {"300 K": -129, "600 K": -121, "900 K": -127}, "gap_of_these_bands_eV": 1.53}, "ground_state": {"method": "r²SCAN", "program": "dft", "energy_above_hull_meV_per_atom": 0, "magnetic_order": "none"}, "notes_on_the_results": {"notes": ["The bands are r²SCAN's, corrected by a fit to HSE06's own levels at 62 k-points. Near the edges the fit misses a point that is left out of it by about 4 meV, on average.", "The bands have a gap of 1.53 eV, against a gap of 0.89 eV in r²SCAN with spin–orbit coupling.", "Within 0.3 eV of their bottom, the conduction bands have minima at a point near k = (0, 0.32, 0.86) (6 valleys). Here k is in the reciprocal axes of the conventional cell. Valleys with a barrier of under 15 meV between them count as one.", "The undoped values hang on the gap, and the coefficient above all on the assumption that electrons and holes have the same relaxation time. At 900 K they hold only for a perfect crystal, since a real one's defects can outnumber so few carriers. At 300 and 600 K the gap is too wide for the sums to give them.", "The highest power factor is sought among the dopings of 10¹⁷ to 10²¹ per cm³ that give the coefficient the carriers' own sign, and leave the Fermi level within 0.5 eV of the gap. At 900 K it is still rising at one of those limits.", "The remaining notes are on the crystal's structure and ground state.", "At its size, the gap in r²SCAN is typically 20 to 40% too narrow, by our tests, and can be under half the real one."]}, "run_times": {"this_property": ["r²SCAN+SOC single point with band energies, 4 runs (4 atoms, 196 k-points): from 12 s (bands at 14 k-points) to 35 s (bands at 66 k-points) on 4 vCPUs (Intel Xeon), summing to 80 s.", "r²SCAN+SOC single point with band energies, 2 runs (4 atoms, 196 k-points): 11 s (bands at 237 k-points) and 13 s (bands at 259 k-points) on 16 vCPUs (AMD EPYC).", "Gaussian-process model of a hybrid's correction to the bands, 3 runs: 1 to 2 s each on 4 vCPUs (AMD EPYC), summing to 4 s.", "HSE06+SOC single point with band energies, 2 runs (4 atoms, 100 k-points, light settings): 33 s (bands at 20 k-points) and 36 s (bands at 28 k-points) on 16 vCPUs (AMD EPYC).", "BoltzTraP2, band interpolation and Boltzmann transport (4 atoms, 4 bands, 473 irreducible k-points): 6 s on 4 vCPUs (AMD EPYC).", "BoltzTraP2, band interpolation and search for valleys (4 atoms, 4 bands, 473 irreducible k-points): 5 s on 4 vCPUs (AMD EPYC).", "Together these used 31 vCPU-minutes."]}}